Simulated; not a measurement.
{"formula": "Zn2GeO4", "space_group": "R-3", "property": "an insulator's band gap by Slater's half-occupation idea, a semilocal stand-in for GW", "method": {"name": "the DFT-1/2 method, starting from the crystal as relaxed in r²SCAN", "program": "VASP 6.6.1; Quantum ESPRESSO 7.5 for the free atoms' tabulated potentials", "run_in": "PBEsol-1/2", "in_general": "Ferreira, Marques and Teles's method (2008) adds to PBEsol the change in an atom's potential on losing half an electron, cut off to give the widest gap. It is self-consistent, without spin–orbit coupling. Against Tran and Blaha's measured gaps (2017), ours average 0.3 eV too wide for 32 semiconductors (at worst 1.0), and too narrow for five wide-gap oxides (0.5), seven wide-gap halides (1.0), and copper(I) oxide and halides (0.9). Quantum ESPRESSO's atomic code gives that change in the potential, and VASP the levels. Our own scripts trim the change, add it to the PAW data, choose the shells and radii, and find the band edges.", "caveats": ["Its base functional and its rule for d shells were kept here partly because the alternatives overshot measured gaps further, and this crystal may have been among those compared."]}, "structure": {"cell": {"a": 14.249, "c": 9.516}, "sites": [["Zn", "18f", 0.0215, 0.2117, 0.0843], ["Zn", "18f", 0.0243, 0.2152, 0.4172], ["Ge", "18f", 0.0196, 0.2143, 0.7498], ["O", "18f", 0.0027, 0.3279, 0.7485], ["O", "18f", 0.0842, 0.2088, 0.9037], ["O", "18f", 0.0877, 0.2106, 0.5976], ["O", "18f", 0.1015, 0.2142, 0.2501]], "relaxed_in": "r²SCAN", "starting_structure": "a measured one from the Crystallography Open Database"}, "values": {"band_gap_in_PBEsol-1/2_in_eV": 4.65, "excess_of_the_least_direct_gap_over_the_band_gap_in_PBEsol-1/2_in_eV": 0}, "notes_on_the_results": {"notes": ["Band gap in PBEsol-1/2, by VASP, on the structure that r²SCAN gave: 4.65 eV, direct, at Γ.", "In plain PBEsol, the valence top's projection on the atoms' orbitals is 79% O p and 18% Zn d. Zn 3d held at least a quarter of the top at a later stage, once another shell had been corrected. Half an electron was taken from each of O 2p and Zn 3d.", "The radii were scanned on a coarser k-mesh, where plain PBEsol gives a gap of 2.10 eV. Each shell was scanned with the other kept shells corrected. With O 2p's potential cut off at 1.23, 1.44 and 1.69 Å, the gap is 4.41, 4.65 and 4.40 eV, against 2.36 without it, so 1.44 Å was taken. With Zn 3d's potential cut off at 0.69, 0.81 and 0.95 Å, the gap is 4.60, 4.65 and 4.61 eV, against 3.61 without it, so 0.81 Å was taken.", "With the correction, the projection is 74% O p and 23% Zn d at the valence top, and 36% Zn s, 33% O s and 26% Ge s at the conduction bottom. Only 58% of the bottom projects on the atoms' orbitals, so much of it lies outside their spheres, which those shares don't show.", "Band gap in r²SCAN itself, by our DFT code in the ground state: 2.73 eV, direct, at Γ."]}, "run_times": {"this_calculation": ["VASP, PBEsol-1/2 ground state and band-edge search, with the coarser runs that choose the correction (42 atoms, 3×3×3 k-mesh): 28 min on 16 vCPUs (AMD EPYC)."]}}